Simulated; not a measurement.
{"formula": "SrPdPtSn2", "space_group": "I-4m2", "property": "electric field gradients and quadrupole couplings", "method": {"name": "r²SCAN", "program": "our DFT code", "known_error": "These runs use's own PAW data, which differ from the ground state's."}, "notes": ["The gradients are for atoms at rest. Vzz is the tensor's principal value of largest size. A coupling is the size of eQVzz/h, for the isotope's tabulated quadrupole moment Q (Stone, IAEA, INDC(NDS)-0833, 2021).", "Spin–orbit coupling is left out, which can move the gradients at and beside Pt and Sn. In our tests it moved some heavy elements' by next to nothing, and Bi's in Bi₂Se₃ by over half.", "We haven't compared a gradient at Pt with measurement, so the known error doesn't cover it."], "caution": "Some of these results are doubtful; see the notes after them.", "values": {"sites": {"Sr": {"Vzz_1e21_V_per_m2": -2.57, "asymmetry": 0.0, "isotope": "87Sr", "quadrupole_coupling_size_MHz": 18.9, "highest_NQR_line_MHz": 3.16}, "Pd": {"Vzz_1e21_V_per_m2": 1.71, "asymmetry": 0.0, "isotope": "105Pd", "quadrupole_coupling_size_MHz": 27.3, "highest_NQR_line_MHz": 8.2}, "Pt": {"Vzz_1e21_V_per_m2": 2.14, "asymmetry": 0.0, "Vzz_axis": "along c"}, "Sn": {"Vzz_1e21_V_per_m2": 9.75, "asymmetry": 0.34}}}, "structure": {"cell": {"a": 4.698, "c": 10.83}, "sites": [["Sr", "2a", 0, 0, 0], ["Pd", "2c", 0, 0.5, 0.25], ["Pt", "2d", 0, 0.5, 0.75], ["Sn", "4e", 0, 0, 0.3637]], "relaxed_in": "r²SCAN", "starting_structure": "a calculated one from the Alexandria database"}, "ground_state": {"method": "r²SCAN", "program": "our DFT code", "energy_above_hull_meV_per_atom": 64, "magnetic_order": "none"}, "notes_on_the_results": {"notes": ["At Pt, a coarser mesh of k-points changes the gradient by 11%.", "By Löwdin's projections in our DFT code, Pt's d orbitals hold 9.13 electrons, and dxy + dx²−y² − (dxz + dyz)/2 − dz² is −0.04, with z along the axis of Vzz. These counts move charge from anions to cations, so they compare only between sites with like neighbours, and to about 0.03 electron. A positive imbalance makes Vzz more positive, but uneven p orbitals, which aren't counted, often outweigh it.", "The gradient at Pd and Pt is what is left of large parts that cancel. In our repeats of gradients over 0.3 × 10²¹ V/m² that passed our other checks, our DFT code's and VASP's sizes differed by over a quarter at 3 of 36 sites of Pd.", "At Sr, Pd and Sn, a coarser mesh of k-points may change the gradient by up to a quarter, or by 0.04 × 10²¹ V/m² where it is small."]}, "run_times": {"this_property": ["Our DFT code, r²SCAN single point with electric field gradients (5 atoms, 3,888 k-points): 57 s on 4 vCPUs (Intel Xeon).", "Our DFT code, r²SCAN single point with electric field gradients on a coarser k-mesh as a check (5 atoms, 1,600 k-points): 28 s on 4 vCPUs (Intel Xeon).", "Our DFT code, r²SCAN single point (5 atoms, 864 k-points): 56 s on 4 vCPUs (Intel Xeon).", "Together these used 9.4 vCPU-minutes."]}}